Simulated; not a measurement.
{"formula": "ScGeNbO6", "space_group": "P4_2nm", "property": "Pockels effect", "method": {"name": "r²SCAN perturbation theory for χ⁽²⁾, the Raman tensors, the Born charges and the vibrations at Γ, in a clamped cell at 0 K and at low optical frequency", "program": "The DFT code, with our own scripts for combining those by Veithen, Gonze and Ghosez's formula", "known_error": "In our tests on ten bulk crystals with gaps over 1.5 eV in r²SCAN, a main entry was typically 16% from the measured one and 0.6 to 1.3 times it, but three or four times off against films of AlN and GaN, and other entries were rougher."}, "notes": ["r is in Voigt's notation, with x, y and z along a, b and c. Symmetry gives the entries that aren't listed, and all change sign in the inverted crystal.", "Each largest value is over all polarisations of the light and directions of the field. The field's sense, which isn't given, is the one that makes r positive, and its parts' signs follow that.", "A field E changes the refractive index n by −n³rE/2.", "The remaining notes are on the crystal's structure and ground state.", "The gap in r²SCAN is typically 20 to 30% too narrow, by our tests."], "values": {"largest_r_pm_per_V": 6.18, "largest_n3r_pm_per_V": 74.4, "largest_n3r_over_the_permittivity_along_the_field_pm_per_V": 3.17, "of_the_largest_r": {"light_polarised": "along c", "field": "along c", "electrons_part_pm_per_V": 1.06, "ions_part_pm_per_V": 5.13, "clamped_permittivity_along_the_field": 23.4, "vibrations_that_give_most": [{"frequency_cm-1": 333, "part_pm_per_V": 2.87, "kinetic_energy": "32% on Nb, 31% on O, 22% on Sc and 15% on Ge"}, {"frequency_cm-1": 374, "part_pm_per_V": 1.57, "kinetic_energy": "33% on Sc, 29% on Ge, 22% on O and 16% on Nb"}, {"frequency_cm-1": 356, "part_pm_per_V": 0.99, "kinetic_energy": "31% on Ge, 28% on Sc, 22% on Nb and 20% on O"}]}, "r_pm_per_V": {"r33": 6.18, "r13": 1.34, "r51": 0.97}, "electrons_parts_pm_per_V": {"r33": 1.06, "r13": 0.36, "r51": 0.33}, "ions_parts_pm_per_V": {"r33": 5.13, "r13": 0.98, "r51": 0.64}, "refractive_indices_for_light_polarised": {"across c": 2.176, "along c": 2.291}}, "structure": {"cell": {"a": 4.654, "c": 9.133}, "sites": [["Sc", "2a", 0, 0, 0], ["Ge", "2a", 0, 0, 0.3301], ["Nb", "2a", 0, 0, 0.6676], ["O", "4c", 0.1835, 0.1835, 0.4888], ["O", "4c", 0.1957, 0.1957, 0.1779], ["O", "4c", 0.2078, 0.2078, 0.8186]], "relaxed_in": "r²SCAN", "starting_structure": "a calculated one from the Alexandria database"}, "ground_state": {"method": "r²SCAN", "program": "dft", "energy_above_hull_meV_per_atom": 64, "magnetic_order": "none"}, "notes_on_the_results": {"notes": ["The electrons' response keeps r²SCAN's own gap, which is about 2.5 eV on its k-mesh, though a mesh can miss the band edges. The cell is clamped, as above its acoustic resonances, so the part that a piezoelectric strain adds is left out.", "The product n³r is largest for about the same light and field as r.", "The ratio of n³r to the clamped permittivity along the field is largest for about the same light and field as r."]}, "run_times": {"this_property": ["r²SCAN DFPT Raman tensors and χ⁽²⁾ with their ground state (18 atoms, 75 k-points, further k-points of its own for the field's response): 2.0 min on 16 vCPUs (Intel Xeon).", "r²SCAN DFPT Γ-point phonons, permittivity and Born charges with their ground state (18 atoms, 64 k-points, further k-points of its own for the field's response): 58 s on 16 vCPUs (Intel Xeon).", "Together these used 47 vCPU-minutes."]}}